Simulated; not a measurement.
{"formula": "BaFeP", "space_group": "P4/nmm", "property": "magnetocrystalline anisotropy and orbital moments", "method": {"name": "r²SCAN with spin–orbit coupling, in the projected form, by second variation, summed by tetrahedra", "program": "dft", "known_error": "On 20 ferromagnetic metals in our tests, given their measured structures and orders, it had the measured easy direction for 16 and the anisotropy constant within a factor of two for 10, but another order can reverse its sign. r²SCAN has no unique form for spins that can tilt. On 60 random magnets with small cells, in the DFT code but with smearing, older PAW data and coarser k-meshes, the spin–orbit part in its multicollinear form, which we trust less, differed from the projected form's by a median of 21%, and had the other sign for 6. In the projected form, second variation came within 10% of self-consistent runs for 56 of the 58 of those that had both."}, "notes": ["In the calculated order, spins are opposed in half of the Fe–Fe pairs at 2.77 Å and in all at 3.91 Å. The real crystal's pattern can be another.", "The anisotropy is for 0 K, and includes the dipolar energy. We haven't tested the orbital moments against measurements.", "The remaining notes are on the crystal's structure and ground state.", "r²SCAN puts the magnetic metals Cr, Fe and Co too low in energy beside many of their compounds, so one that has been made can seem unstable, most of all where that element is among its competing phases.", "In square sheets of Fe in tetrahedra, r²SCAN gives moments that are too large, and often a gap. Real crystals with such sheets are mostly metals, with smaller moments or, as in FeSe and LiFeAs, no magnetic order.", "r²SCAN+rVV10 can give a metal moments that are too large, or that the real one lacks, and can choose the wrong order."], "caution": "The crystal's structure or ground state is in some doubt; see the notes after the results.", "structure": {"origin_choice": 2, "cell": {"a": 3.913, "c": 10.046}, "sites": [["Ba", "2c", 0.25, 0.25, 0.2893], ["Fe", "2a", 0.75, 0.25, 0], ["P", "2c", 0.25, 0.25, 0.8763]], "relaxed_in": "r²SCAN+rVV10", "starting_structure": "a calculated one from the Alexandria database"}, "values": {"anisotropy_constant_MJ_per_m3": 0.38, "anisotropy_energy_meV_per_magnetic_atom": 0.18, "easy_axis": "[1 −1 0]", "hard_axis": "[110]", "direction_is_clear_of_the_k_point_error": true, "orbital_moments_μB": {"spins along [1 −1 0]": {"Fe": 0.069}, "spins along c": {"Fe": 0.055}}}, "ground_state": {"method": "r²SCAN+rVV10", "program": "dft", "energy_above_hull_meV_per_atom": 130, "magnetic_order": "antiferromagnetic"}, "notes_on_the_results": {"notes": ["Spin–orbit coupling is added to the collinear state by second variation. In r²SCAN the spin moments within atomic spheres are Fe ±2.47 μB.", "The easiest direction is [1 −1 0]. Spins along c cost 0.181 meV per magnetic atom more, and along [110], the hardest, 0.234. The barrier between the first two is K = 0.376 MJ/m³, to within about 0.010 from the k-points and how they are summed. The order has less symmetry than the crystal, and these directions are for one of its domains.", "In meV per magnetic atom, the energy along c less that along [1 −1 0] is made of +0.138 from spin–orbit coupling in second variation with smearing, +0.010 from removing the smearing and +0.033 from the dipolar fields between the atoms (without a sample's shape). Half the change in each element's spin–orbit energy is Ba −0.046, Fe +0.172, P +0.011. That splits what two elements cause together equally between them, and would add up to the first part if second order were exact.", "Orbital moments are means over a site's atoms, projected on orthogonalised (Löwdin) atomic orbitals, in second variation, and positive where parallel to the atom's spin.", "The dipolar part is summed over the spin density of the run without spin–orbit coupling. It leaves out each atom's field on itself, taking an atom to be all the points that lie nearest to it. With touching spheres as the atoms, it would be +0.032 meV per magnetic atom, in place of +0.033.", "In its projected form, r²SCAN sees the spin density only along the direction that is being tested, so a tilt of the spins away from that direction has no exchange field.", "The finest k-mesh has 1,024 points. The directions' energies are summed on it by tetrahedra, which have no smearing but converge more slowly with the k-mesh. The density, the spin and orbital moments and the elements' shares have a Gaussian smearing of 0.1 eV. The PAW data and the cutoff, of 561 eV, are the defaults of the DFT code.", "The remaining notes are on the crystal's structure and ground state.", "In its magnetic order, a distortion strains the crystal by up to 1.2%, which is averaged out in the structure that is given."]}, "run_times": {"this_property": ["r²SCAN single point (12 atoms, 128 k-points, spin-polarised): 39 s on 4 vCPUs (Intel Xeon).", "NumPy and SciPy, dipolar sum over the spin density: 5 s on 4 vCPUs (Intel Xeon).", "r²SCAN single point with force-theorem magnetic anisotropy, continued from the converged state, 2 runs (12 atoms, 128 k-points, spin-polarised): 86 s and 4.8 min (1,024-point k-mesh for the non-self-consistent bands) on 4 vCPUs (Intel Xeon).", "Together these used 28 vCPU-minutes."]}}